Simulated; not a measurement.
{"formula": "Bi2Cu5B4O14", "space_group": "P-1", "property": "effective masses", "method": {"name": "r²SCAN without spin–orbit coupling or phonons, as the bare bands' conductivity masses, averaged over each edge's carriers at 300 K", "program": "The DFT code and BoltzTraP2 26.3.1", "known_error": "We have no test on magnets or on bands as narrow as its electrons' and holes', whose masses depend strongly on the functional, and whose real carriers often hop as small polarons."}, "notes": ["A carrier's mass is the harmonic mean over directions.", "The distance to the next band is the least at one k-point, among the states within 0.1 eV of the edge.", "A density-of-states mass is that of one band with both spins which would hold as many carriers.", "Spin–orbit coupling on its heavy atoms can change the masses markedly.", "The moments are held in their order, which a real crystal may have lost at 300 K. Another order, even of nearly the same energy, can halve or double a heavy mass.", "Coordinates of k are in the reciprocal axes of the conventional cell.", "The remaining notes are on the crystal's structure and ground state.", "r²SCAN binds monovalent Cu in oxides too weakly against divalent Cu and the metal, by about 0.1 eV for each Cu atom in our test against measurement. So it makes Cu₂O unstable against CuO and Cu, though the real one is stable.", "r²SCAN can choose the wrong magnetic order, or give one to a crystal that really has none."], "caution": "Some of these results are doubtful; see the notes after them.", "structure": {"cell": {"a": 3.525, "b": 9.123, "c": 10.129, "alpha": 68.03, "beta": 81.93, "gamma": 83.18}, "sites": [["Bi", "2i", 0.0104, 0.3551, 0.3275], ["Cu", "1a", 0, 0, 0], ["Cu", "1e", 0.5, 0.5, 0], ["Cu", "1f", 0.5, 0, 0.5], ["Cu", "2i", 0.4494, 0.8216, 0.8475], ["B", "2i", 0.0124, 0.8663, 0.3087], ["B", "2i", 0.3672, 0.7053, 0.1683], ["O", "2i", 0.0663, 0.1273, 0.5585], ["O", "2i", 0.1023, 0.0116, 0.8086], ["O", "2i", 0.1454, 0.3431, 0.118], ["O", "2i", 0.215, 0.7298, 0.294], ["O", "2i", 0.3874, 0.8276, 0.0399], ["O", "2i", 0.4426, 0.8031, 0.6648], ["O", "2i", 0.4905, 0.5534, 0.178]], "relaxed_in": "r²SCAN", "starting_structure": "a calculated one from the Open Quantum Materials Database"}, "values": {"electron_mass_mₑ": 15, "electron_masses_by_direction_mₑ": {"at 13° from the normal to the bc plane": 11, "at 29° from the normal to the ab plane": 14, "at 32° from b": 34}, "electron_density_of_states_mass_mₑ": 9.0, "effective_density_of_conduction_states_at_300_K_per_cm3": 6.7e+20, "conduction_bottom_at": "Γ", "distance_to_the_next_conduction_band_of_its_spin_eV": 0.09, "distance_to_the_conduction_bottom_of_the_other_spin_eV": 0.04, "hole_mass_mₑ": 5.8, "hole_masses_by_direction_mₑ": {"at 34° from the normal to the ac plane": 2.5, "at 35° from the normal to the bc plane": 12, "at 46° from b": 21}, "hole_density_of_states_mass_mₑ": 9.1, "effective_density_of_valence_states_at_300_K_per_cm3": 6.8e+20, "valence_top_at": "near k = (0.37, 0.19, −0.23)", "distance_to_the_next_valence_band_of_its_spin_eV": 0.05, "distance_to_the_valence_top_of_the_other_spin_eV": 0.01}, "ground_state": {"method": "r²SCAN", "program": "dft", "energy_above_hull_meV_per_atom": 28, "magnetic_order": "ferrimagnetic"}, "notes_on_the_results": {"notes": ["HSE06 puts the valence top at zone-boundary point k = (0.5, 0, 0.5), so the holes' masses may differ from these.", "The gap of these bands, 1.48 eV, is well under HSE06's, 3.65, but HSE06 can overstate the gaps of such compounds, so either may be the nearer.", "The remaining notes are on the crystal's structure and ground state.", "The crystal's relaxation began in space group P1 with 25 atoms in the primitive cell, and ended within 0.03 Å of the higher symmetry of space group P-1.", "Without a U, the gap in r²SCAN of a compound with moments on an open d shell can be several times too narrow."]}, "run_times": {"this_property": ["r²SCAN single point with band energies, 6 runs (25 atoms, 144 k-points, spin-polarised): from 39 s (bands at 1 k-point) to 2.5 min (bands at 320 k-points) on 16 vCPUs (AMD EPYC), summing to 10 min.", "BoltzTraP2, band interpolation and Boltzmann transport (25 atoms, 12 bands, 386 irreducible k-points): 7 s on 4 vCPUs (AMD EPYC).", "Together these used 2.7 vCPU-hours."]}}